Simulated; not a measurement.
{"formula": "BaNi2Zn", "space_group": "Pmma", "property": "plasma frequency and Fermi velocity", "method": {"name": "r²SCAN", "program": "The DFT code and BoltzTraP2 26.3.1", "known_error": "In our tests on 28 metals, its plasma frequencies missed the measured ones by 13% in the median and were mostly too high, most of all in the magnets Fe and FeSn, at 1.7 and 2.6 times the measured."}, "notes": ["BoltzTraP2 interpolated the bands from 560 irreducible k-points. The sums over the Fermi surface are at 300 K, without spin–orbit coupling. The plasma frequency is Drude's, unscreened. All electrons are taken to have one mean free path λ, which isn't calculated. Correlations that make electrons heavier are left out."], "structure": {"cell": {"a": 5.134, "b": 4.035, "c": 7.819}, "sites": [["Ba", "2e", 0.25, 0, 0.3185], ["Ni", "2b", 0, 0.5, 0], ["Ni", "2e", 0.25, 0, 0.9413], ["Zn", "2f", 0.25, 0.5, 0.7429]], "relaxed_in": "r²SCAN", "starting_structure": "a calculated one, made by putting other elements into a structure from the Materials Project or the Crystallography Open Database and relaxing it with the learned potential PET-OMat"}, "values": {"plasma_frequency_eV": 3.26, "rms_fermi_velocity_1e5_m_per_s": 3.61, "resistivity_times_mean_free_path_1e-16_ohm_m2": 18.2, "lowest_plasma_frequency_eV": 2.12, "highest_plasma_frequency_eV": 3.78, "resistivity_times_mean_free_path_along_best_axis_1e-16_ohm_m2": 13.7, "resistivity_times_mean_free_path_along_worst_axis_1e-16_ohm_m2": 36.1}, "ground_state": {"method": "r²SCAN", "program": "dft", "energy_above_hull_meV_per_atom": 18, "magnetic_order": "none"}, "notes_on_the_results": {"notes": ["The plasma frequency is 3.78 eV along a, 3.62 along b and 2.12 along c, with a root mean square of 3.26. On their own k-mesh, these sums have 0.63 states per eV and atom at the Fermi level.", "The resistivity times λ is 13.7 × 10⁻¹⁶ Ω m² along a, 15.6 along b and 36.1 along c, with a harmonic mean of 18.2.", "The remaining notes are on the crystal's structure and ground state.", "The crystal lies 18 meV per atom above another structure of this formula, one from OQMD in space group R-3m."]}, "run_times": {"this_property": ["r²SCAN single point with band energies (8 atoms, 280 k-points, bands at 96 k-points): 26 s on 4 vCPUs (AMD EPYC).", "r²SCAN single point with band energies, 4 runs (8 atoms, 280 k-points): from 11 s (bands at 210 k-points) to 15 s (bands at 560 k-points) on 16 vCPUs (AMD EPYC), summing to 51 s.", "BoltzTraP2, band interpolation and Boltzmann transport, 3 runs (8 atoms, 6 bands): from 5 s (96 irreducible k-points) to 6 s (560 irreducible k-points) on 4 vCPUs (AMD EPYC), summing to 16 s.", "Together these used 16 vCPU-minutes."]}}